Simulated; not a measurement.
{"formula": "NaCl", "space_group": "Fm-3m", "property": "an insulator's quasiparticle gap, as photoemission measures it", "method": {"name": "G₀W₀, starting from the crystal as relaxed in r²SCAN", "program": "dft", "settings": {"start": "PBE"}, "as_run": ["G₀W₀ from PBE, by the DFT code, on the structure that r²SCAN relaxed in the DFT code, with the screening's full dependence on frequency and without spin–orbit coupling or phonons."], "by_quantity": ["band gap, least direct gap: G₀W₀ from PBE"], "in_general": "One step of many-body perturbation theory corrects a starting functional's band edges for screened exchange and correlation. Excitons, phonons and spin–orbit coupling, which usually lower absorption edges, are left out. Started from r²SCAN it averaged 0.1 eV above 24 simple solids' measured gaps, and started from HSE06 0.3, scattering by 0.2. From r²SCAN, shallow filled d levels left gaps too narrow, by 1.4 eV in CuCl and 0.5 in ZnO, probably partly because our basis is incomplete. The DFT code calculates the quasiparticle levels. Our own scripts extrapolate them in plane waves and k-points, interpolate the corrections onto the crystal's denser bands, and for heavy atoms may estimate spin–orbit coupling from its effect in r²SCAN.", "caveats": ["One step of GW depends on its start. From PBE it usually leaves gaps too narrow, most with shallow filled d levels, or where it more than doubles PBE's gap."]}, "notes": ["G₀W₀ from PBE, by the DFT code, on the structure that r²SCAN relaxed in the DFT code, with the screening's full dependence on frequency and without spin–orbit coupling or phonons."], "values": {"band_gap_by_G₀W₀_from_PBE_in_eV": 8.19, "least_direct_gap_by_G₀W₀_from_PBE_in_eV": 8.19, "excess_of_the_least_direct_gap_over_the_band_gap_by_G₀W₀_from_PBE_in_eV": 0}, "structure": {"cell": {"a": 5.606}, "sites": [["Na", "4a", 0, 0, 0], ["Cl", "4b", 0.5, 0.5, 0.5]], "relaxed_in": "r²SCAN", "starting_structure": "a measured one from the Crystallography Open Database"}, "notes_on_the_results": {"notes": ["Band gap by G₀W₀: 8.19 eV, direct, at Γ. Other k-points, in another valley or along a flat band, lie so near an edge in energy that whether the gap is direct is too close to tell. Taken at face value, the valence band is 0.04 eV lower at a point near k = (0.18, 0.18, 0) than at Γ. Here k is in the reciprocal axes of the conventional cell.", "In PBE, G₀W₀'s two edge states lie 5.18 eV apart. With bare exact exchange in place of PBE's exchange and correlation they would lie 13.5 eV apart, so screening takes back 5.3 eV. The quasiparticles' weights Z are 0.80 at the top and 0.86 at the bottom.", "Convergence: 128 k-points, with the screening and the empty bands cut off at 100 eV, give an unconverged 7.87 eV. Extrapolating the mesh, from 64 and 128 points, changes that by −0.01 eV. Extrapolating the basis, by runs with harder PAW files and cutoffs of up to 600 eV on a coarser mesh, changes it by +0.34 eV. The numerical error is about ±0.06 eV, mostly from the basis."], "on_the_method": {"caveats": ["The numerical error is about ±0.06 eV, mostly from the basis."], "uncertainty_of_the_calculation": {"band gap": "0.06 eV"}}}, "run_times": {"this_calculation": ["G₀W₀@PBE quasiparticle energies with their ground state, 6 runs (2 atoms): from 1 s (2×2×2 k-mesh, 108 bands, 100 eV screening cutoff) to 75 s (2×2×2 k-mesh, 1,478 bands, 600 eV screening cutoff) on 4 vCPUs (AMD EPYC), summing to 2.3 min.", "r²SCAN single point with band energies (2 atoms, 6×6×6 k-mesh, bands at 9 k-points): 3 s on 4 vCPUs (Intel Xeon).", "Together these used 9.3 vCPU-minutes."]}}